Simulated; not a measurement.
{"material": "amorphous SiO₂/largely crystalline HfO₂ with an oxide layer of 75% Y and 25% Rb", "family": "dipole layers between amorphous silica and largely crystalline hafnia", "design": {"dopant": "Y", "codopant": "Rb", "share": 25}, "added_cations_1e14_per_cm2": {"Rb": 1.81, "Y": 5.44}, "method": "Learned potentials made this structure. NEP89 quenched the two films, and PET-MAD relaxed them, and then, with every mass set to 25 u, melted the middle of the stack at 5000 K, held it at 3200 K for 4.5 ps, cooled it to 1400 K in 9 ps and then to 100 K, and relaxed it. r²SCAN at 500 eV (PAW, Γ point, dipole correction) then relaxed it for up to 12 steps, towards 0.12 eV/Å. Atoms tagged 0 stayed where the potentials put them, and those tagged 2 moved as one body. The undoped stacks' and crystalline oxides' values were calculated beforehand in the DFT code, with the same PAW files. A threshold shift is the vacuum step of a blank, which is the same stack with a layer of HfO₂, less this stack's.", "check_against_measurements": "This method missed its check: for six elements, differences between mean shifts were 0.32 V off, where 0.25 was allowed and predicting no change gives 0.44. That supports a large change's direction, and not its size. The other quantities are unchecked. No measured shift was compared for Rb. Measured with Y alone, in other stacks: −0.14 V for 0.1 nm of its oxide, and −0.22 V for 0.7 nm (Zheng et al., IEEE Transactions on Electron Devices, 2022).", "limits": "There is no silicon channel, gate metal or fixed charge, and the layer was put at the interface by hand. The potentials have no explicit long-range electrostatics. PET-MAD's energies favour large dipoles more than r²SCAN's do, so it probably exaggerates differences between layers. The slab's free faces can set its gap. The melt's height is fixed by an assumed volume for each oxide, which the added thickness mostly repeats.", "note": "This is one small glass. Its step scatters from glass to glass by 0.6 to 1.2 V, depending on the layer, so only the mean of many is a prediction. A state's shares are as the DFT code divides it among the atoms, and another division would give other shares.", "zero_of_the_shifts": "The blank only adds HfO₂ to HfO₂, which should shift nothing, yet its vacuum step lies 0.26 ± 0.05 V from that of the stack with no layer, for an unknown cause. So the zero of these shifts is unsure by about that much, and those from the blank were mostly more negative than the measured ones.", "threshold_shift_of_all_cells_V": {"mean": -1.014, "standard_error": 0.09, "cells": 125, "mean_from_the_stack_with_no_layer": -0.749}, "r2SCAN": {"vacuum_step_hafnia_less_silica_eV": 0.544, "slab_gap_eV": 3.611, "highest_filled_state_shares": {"O": 0.95, "Si": 0.0, "Hf": 0.04, "Y": 0.0, "Rb": 0.0}, "lowest_empty_state_shares": {"O": 0.71, "Si": 0.27, "Hf": 0.0, "Y": 0.02, "Rb": 0.0}, "threshold_shift_V": -1.927, "largest_force_left_eV_per_angstrom": 0.119, "dopants": {"Rb": {"effective_coordination_number": 6.84, "oxygen_bond_angstrom": 2.969, "share_of_its_oxygens_on_Si": 0.46, "share_of_its_oxygens_on_Hf": 0.62}, "Y": {"effective_coordination_number": 5.48, "oxygen_bond_angstrom": 2.245, "share_of_its_oxygens_on_Si": 0.38, "share_of_its_oxygens_on_Hf": 0.58}}, "Si_O_Si_bridges": 44, "oxygens_on_one_Si": 8, "O_O_bonds": 0}, "structure_from_the_learned_potentials": {"cell_angstrom": [10.5, 10.5, 29.0], "elements": "O O O O O O O O Si O Si O O O Si O Si O O Si O Si O O Si Si Si O O O Si O O O Si O Si O O O Si O O O O O O O O Si Si Si Si O Si O O O O Si O O Si O Si O Si O O O Si Si Hf O O Hf Hf O O O O Hf O O O O O Hf O Hf O O O O Hf O O Hf O Hf O Hf O O O O O O Hf O O O O Hf Hf Hf O Hf O O Hf O O O Hf O Hf O O O Hf Hf O O Hf O Hf O O O Hf O Hf O O O Y O Y O O Y O Rb O Y O Y O Y O Rb", "tags": "001010101101101100101000000111100101010101101000101000101111001110101011212122221212212111121121211212122211222212112122112122122122112111121211111111111111111111", "positions_angstrom": [[5.346, 7.885, 5.399], [6.791, 5.822, 5.8], [8.681, 8.617, 14.564], [0.037, 2.566, 6.615], [7.782, 7.887, 11.961], [3.437, 4.273, 8.034], [8.019, 3.452, 11.781], [1.665, 0.792, 5.647], [2.87, 7.94, 13.022], [6.213, 0.628, 10.236], [1.586, 2.216, 6.409], [7.728, 5.84, 9.995], [0.777, 9.525, 10.494], [2.336, 8.826, 7.146], [7.267, 10.295, 9.243], [1.834, 3.195, 10.026], [7.77, 0.373, 6.248], [4.191, 5.452, 5.776], [5.569, 2.855, 11.822], [1.474, 7.513, 7.622], [4.338, 0.561, 11.926], [8.383, 5.905, 6.069], [7.542, 0.557, 7.844], [5.347, 9.317, 7.596], [9.937, 8.491, 5.859], [5.214, 8.133, 8.71], [2.143, 9.734, 5.784], [1.596, 9.47, 18.351], [2.733, 6.997, 14.325], [4.294, 8.242, 9.97], [9.967, 10.394, 10.899], [5.153, 6.782, 7.795], [8.458, 3.424, 7.935], [2.009, 1.544, 12.156], [2.932, 2.97, 8.849], [2.604, 9.57, 13.2], [5.375, 6.476, 6.198], [9.917, 7.394, 10.49], [8.534, 5.994, 7.694], [1.826, 7.486, 11.841], [9.028, 3.075, 6.437], [6.186, 7.81, 15.738], [9.672, 4.358, 9.892], [8.937, 9.77, 5.949], [9.204, 5.675, 12.212], [9.098, 7.178, 5.323], [3.725, 9.862, 5.344], [1.899, 6.135, 6.842], [8.695, 10.182, 9.949], [8.52, 4.809, 8.805], [8.593, 6.715, 11.107], [2.922, 4.879, 6.603], [5.168, 9.394, 5.967], [10.449, 7.977, 7.314], [8.254, 9.096, 13.104], [0.84, 8.941, 5.08], [6.71, 8.729, 9.412], [10.389, 1.433, 10.702], [9.47, 9.949, 12.396], [1.052, 2.43, 11.228], [6.382, 10.398, 5.534], [2.355, 1.893, 7.796], [0.961, 7.906, 10.535], [4.184, 2.242, 9.657], [5.07, 1.668, 10.882], [8.192, 1.866, 5.74], [3.042, 0.65, 13.035], [2.261, 3.598, 5.812], [1.654, 7.307, 9.205], [8.988, 4.465, 5.585], [9.404, 4.209, 11.516], [6.705, 3.594, 12.786], [3.933, 2.392, 23.494], [9.281, 7.623, 19.904], [2.644, 4.146, 23.864], [8.146, 9.344, 19.735], [1.267, 4.144, 22.395], [0.145, 9.395, 22.098], [7.925, 5.888, 21.904], [7.92, 9.39, 21.903], [3.966, 4.231, 19.675], [3.93, 9.392, 23.495], [6.788, 7.735, 20.165], [5.398, 5.894, 22.097], [5.084, 7.643, 23.916], [6.99, 2.366, 17.994], [2.671, 9.393, 21.912], [6.808, 2.118, 15.903], [4.042, 7.457, 19.679], [0.355, 4.107, 18.469], [6.798, 4.075, 20.196], [7.889, 7.641, 23.856], [7.005, 9.471, 17.916], [4.335, 9.478, 18.168], [1.267, 7.646, 22.396], [0.531, 7.53, 16.514], [2.639, 0.643, 23.866], [3.003, 9.305, 19.757], [9.619, 9.485, 18.218], [3.935, 5.892, 23.492], [1.529, 0.689, 20.326], [6.518, 4.144, 22.39], [9.266, 0.656, 20.121], [10.33, 7.645, 23.92], [5.086, 4.143, 23.917], [2.641, 7.646, 23.868], [6.942, 5.861, 18.131], [9.323, 4.12, 19.983], [9.178, 9.392, 23.487], [2.675, 5.896, 21.911], [0.148, 2.395, 22.098], [5.394, 9.395, 22.1], [1.77, 2.063, 18.167], [9.18, 2.394, 23.488], [5.486, 0.548, 18.516], [7.181, 9.606, 15.803], [5.081, 0.644, 23.919], [2.977, 2.318, 19.787], [7.888, 0.646, 23.852], [10.328, 0.644, 23.916], [8.186, 5.857, 19.709], [7.104, 2.697, 14.05], [7.891, 4.146, 23.865], [1.491, 4.02, 20.19], [6.511, 0.645, 22.387], [7.922, 2.402, 21.904], [0.261, 0.62, 18.768], [0.15, 5.896, 22.103], [10.332, 4.142, 23.918], [4.069, 0.592, 20.083], [1.265, 0.644, 22.394], [9.18, 5.892, 23.49], [1.48, 4.071, 16.492], [9.684, 5.768, 18.176], [6.514, 7.644, 22.386], [1.671, 5.974, 18.39], [2.888, 5.896, 19.915], [5.684, 0.52, 16.171], [6.75, 0.604, 20.134], [2.673, 2.391, 21.913], [0.287, 7.72, 18.476], [5.395, 2.395, 22.099], [8.2, 2.446, 19.744], [5.199, 3.484, 16.044], [4.313, 2.177, 18.155], [9.741, 2.367, 18.239], [2.103, 6.137, 16.259], [1.536, 7.686, 20.285], [3.138, 2.551, 16.292], [0.254, 3.542, 12.108], [6.23, 5.049, 13.287], [5.616, 9.025, 11.578], [8.289, 0.747, 15.792], [8.879, 6.001, 15.434], [3.146, 1.315, 14.47], [5.078, 6.341, 14.667], [4.273, 6.075, 16.813], [5.561, 4.176, 18.193], [4.471, 7.733, 12.798], [5.571, 7.612, 18.026], [6.832, 9.822, 13.336], [0.462, 9.967, 15.316]]}, "structure_after_r2SCAN": {"cell_angstrom": [10.5, 10.5, 29.0], "elements": "O O O O O O O O Si O Si O O O Si O Si O O Si O Si O O Si Si Si O O O Si O O O Si O Si O O O Si O O O O O O O O Si Si Si Si O Si O O O O Si O O Si O Si O Si O O O Si Si Hf O O Hf Hf O O O O Hf O O O O O Hf O Hf O O O O Hf O O Hf O Hf O Hf O O O O O O Hf O O O O Hf Hf Hf O Hf O O Hf O O O Hf O Hf O O O Hf Hf O O Hf O Hf O O O Hf O Hf O O O Y O Y O O Y O Rb O Y O Y O Y O Rb", "tags": "001010101101101100101000000111100101010101101000101000101111001110101011212122221212212111121121211212122211222212112122112122122122112111121211111111111111111111", "positions_angstrom": [[5.346, 7.885, 5.399], [6.791, 5.822, 5.8], [8.67, 8.301, 14.366], [0.037, 2.566, 6.615], [7.747, 7.766, 11.839], [3.437, 4.273, 8.034], [8.06, 3.305, 11.568], [1.665, 0.792, 5.647], [2.89, 7.628, 12.809], [6.238, 0.547, 10.156], [1.586, 2.216, 6.409], [7.664, 5.711, 9.962], [0.769, 9.368, 10.456], [2.336, 8.826, 7.146], [7.278, 10.209, 9.203], [1.835, 3.158, 10.016], [7.77, 0.373, 6.248], [4.191, 5.452, 5.776], [5.61, 2.702, 11.739], [1.474, 7.513, 7.622], [4.341, 0.43, 11.763], [8.383, 5.905, 6.069], [7.542, 0.557, 7.844], [5.347, 9.317, 7.596], [9.937, 8.491, 5.859], [5.214, 8.133, 8.71], [2.143, 9.734, 5.784], [1.38, 8.975, 17.937], [2.729, 6.757, 14.141], [4.241, 8.26, 9.915], [9.968, 10.27, 10.813], [5.153, 6.782, 7.795], [8.458, 3.424, 7.935], [1.979, 1.308, 11.962], [2.932, 2.97, 8.849], [2.701, 9.276, 12.86], [5.375, 6.476, 6.198], [9.857, 7.256, 10.385], [8.534, 5.994, 7.694], [1.728, 7.192, 11.745], [9.028, 3.075, 6.437], [6.119, 7.429, 15.468], [9.742, 4.383, 9.824], [8.937, 9.77, 5.949], [9.196, 5.544, 12.15], [9.098, 7.178, 5.323], [3.725, 9.862, 5.344], [1.899, 6.135, 6.842], [8.723, 10.024, 9.84], [8.52, 4.809, 8.805], [8.557, 6.58, 11.058], [2.922, 4.879, 6.603], [5.168, 9.394, 5.967], [10.449, 7.977, 7.314], [8.249, 8.943, 12.98], [0.84, 8.941, 5.08], [6.71, 8.641, 9.373], [10.382, 1.309, 10.544], [9.46, 9.832, 12.303], [1.033, 2.285, 11.132], [6.382, 10.398, 5.534], [2.355, 1.893, 7.796], [0.898, 7.746, 10.484], [4.198, 2.208, 9.593], [5.087, 1.558, 10.778], [8.192, 1.866, 5.74], [3.014, 0.381, 12.793], [2.261, 3.598, 5.812], [1.652, 7.208, 9.169], [8.988, 4.465, 5.585], [9.439, 4.099, 11.426], [6.802, 3.394, 12.654], [3.724, 1.884, 23.097], [9.095, 7.127, 19.535], [2.435, 3.637, 23.467], [7.973, 8.841, 19.4], [1.058, 3.636, 21.997], [-0.064, 8.886, 21.7], [7.716, 5.379, 21.506], [7.71, 8.881, 21.506], [3.755, 3.757, 19.267], [3.72, 8.884, 23.097], [6.596, 7.215, 19.781], [5.189, 5.385, 21.699], [4.875, 7.134, 23.518], [6.812, 1.906, 17.638], [2.462, 8.884, 21.514], [6.697, 1.675, 15.599], [3.834, 6.986, 19.322], [0.148, 3.623, 18.099], [6.609, 3.585, 19.8], [7.68, 7.133, 23.458], [6.792, 9.004, 17.681], [4.125, 9.006, 17.787], [1.058, 7.137, 21.998], [0.344, 7.024, 16.129], [2.43, 0.134, 23.468], [2.778, 8.832, 19.363], [9.385, 8.969, 17.787], [3.726, 5.384, 23.095], [1.325, 0.18, 19.908], [6.309, 3.636, 21.992], [9.083, 0.144, 19.724], [10.121, 7.137, 23.522], [4.876, 3.635, 23.519], [2.432, 7.137, 23.47], [6.772, 5.383, 17.735], [9.139, 3.63, 19.609], [8.969, 8.884, 23.089], [2.466, 5.388, 21.513], [-0.062, 1.886, 21.701], [5.185, 8.886, 21.702], [1.571, 1.586, 17.773], [8.971, 1.885, 23.09], [5.274, 0.072, 18.174], [7.188, 9.187, 15.679], [4.872, 0.135, 23.521], [2.772, 1.837, 19.41], [7.679, 0.137, 23.454], [10.119, 0.135, 23.518], [7.988, 5.361, 19.335], [7.289, 2.488, 13.871], [7.682, 3.637, 23.467], [1.293, 3.52, 19.795], [6.302, 0.136, 21.989], [7.713, 1.893, 21.506], [0.046, 0.126, 18.36], [-0.059, 5.387, 21.706], [10.123, 3.634, 23.52], [3.862, 0.108, 19.705], [1.056, 0.136, 21.996], [8.97, 5.383, 23.092], [1.272, 3.62, 16.09], [9.482, 5.283, 17.806], [6.305, 7.136, 21.988], [1.467, 5.469, 17.996], [2.689, 5.418, 19.527], [5.626, 0.029, 15.845], [6.556, 0.14, 19.774], [2.464, 1.882, 21.515], [0.08, 7.207, 18.098], [5.186, 1.886, 21.701], [8.011, 1.955, 19.381], [5.058, 3.013, 15.664], [4.138, 1.714, 17.799], [9.54, 1.884, 17.87], [1.923, 5.668, 15.89], [1.326, 7.191, 19.873], [2.949, 2.179, 16.002], [0.247, 3.375, 12.044], [6.334, 4.842, 13.136], [5.573, 8.878, 11.574], [8.229, 0.361, 15.58], [8.622, 5.56, 15.158], [3.062, 0.936, 14.259], [5.003, 5.973, 14.466], [4.116, 5.599, 16.502], [5.381, 3.716, 17.828], [4.468, 7.351, 12.53], [5.387, 7.143, 17.74], [6.836, 9.68, 13.201], [0.556, 9.486, 15.082]]}, "run_times": ["melt and quench of 2 cells with the learned potential PET-MAD, 64 runs (162 atoms): 2,376 to 4,956 s each on 4 vCPUs (AMD EPYC, Intel Xeon).", "r²SCAN relaxation, 126 runs (162 atoms): 130 to 880 s each on 16 vCPUs (AMD EPYC, Intel Xeon).", "HSE06 single point, 4 runs (162 atoms): 788 to 1,684 s each on 16 vCPUs (Intel Xeon)."]}